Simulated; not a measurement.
{"series": "Core levels after adsorption of MoOCl4 on metals with adsorbed O", "what_changes": "the metal, with its usual cover of O", "about": "These values are gathered from the members' own records, and the series may have further members that aren't given here. A pair of members is compared in the methods that have both. The methods disagree on it if two put it in opposite orders, each by more than any stated margin, and it's otherwise too close to tell if one is within that margin. Signs are counted likewise. A percentage is null where the mean size is within the margin. Agreement between methods doesn't show that they're right.", "quantities": [{"quantity": "Mo 3d5/2 binding energy from the Fermi level, in eV", "methods_and_checks": ["Plane-wave PAW DFT in VASP 6.6.1, as the difference of total energies with and without a core hole, corrected on a surface for the hole's periodic images. Each functional takes the same structure, which r²SCAN+rVV10 in our DFT code relaxed, mostly from a learned potential's proposal. Each element's binding energies are tied to one measured line, so the functionals' agreement on their size shows little, and it's their changes between members that test them. The runs have a frozen core, and on our test molecules r²SCAN's 2p shifts of Al, Si, P and S were on average 6 to 7% larger than all-electron PySCF's, by up to 0.6 eV, and some metals' were off by as large a share or more. A small shift whose initial- and final-state parts nearly cancel can be off by a larger one. A member with unlike atoms of an element gives the sort that its note names. Unless the quantity names an element, that atom can be of another element from one member to the next, as the one that binds comes first. Outside metals each face has its own zero, its vacuum level, so a change of binding energy between faces includes that of their potentials, and spectra wouldn't show it as it stands. Members can differ in their site and coverage, and their own records have the known errors."], "members": [{"member": "Mo(110), with half a layer of O in threefold hollows (2×1)", "note": "3d5/2 of Mo in MoOCl4, bonded to O and 4 Cl, and to O of the surface; its own record has a doubt; its sort is unchecked against measurements", "r²SCAN": 228.76, "RPBE": 228.79, "PBEsol": 228.82}, {"member": "Ru(0001), with a quarter layer of O in hcp hollows (2×2)", "note": "3d5/2 of Mo in MoOCl4, bonded to O and 4 Cl, and to O of the surface; its sort is unchecked against measurements", "r²SCAN": 229.69, "RPBE": 229.51, "PBEsol": 229.49}, {"member": "Ir(111), with a quarter layer of O in fcc hollows (2×2)", "note": "3d5/2 of Mo in MoOCl4, bonded to O and 4 Cl, and to O of the surface; its own record has a doubt; its sort is unchecked against measurements", "r²SCAN": 230.36, "RPBE": 230.13, "PBEsol": 230.06}], "agreement": {"margin": 0.1, "all methods": {"on_each_member's_sign": {"agree": 3, "disagree": 0}, "on_each_pair's_order": {"agree": 3, "disagree": 0}}, "RPBE against r²SCAN": {"on_each_member's_sign": {"agree": 3, "disagree": 0}, "on_each_pair's_order": {"agree": 3, "disagree": 0}, "mean_difference": -0.127, "mean_absolute_difference_as_percent_of_the_mean_size": 0.1, "mean_absolute_difference_in_changes_between_members_as_percent_of_their_mean_size": 16.3}, "PBEsol against r²SCAN": {"on_each_member's_sign": {"agree": 3, "disagree": 0}, "on_each_pair's_order": {"agree": 3, "disagree": 0}, "mean_difference": -0.147, "mean_absolute_difference_as_percent_of_the_mean_size": 0.1, "mean_absolute_difference_in_changes_between_members_as_percent_of_their_mean_size": 22.5}}}, {"quantity": "shift from free MoOCl4's Mo bonded to O and 4 Cl, in eV", "methods_and_checks": ["Plane-wave PAW DFT in VASP 6.6.1, as the difference of total energies with and without a core hole, corrected on a surface for the hole's periodic images. Each functional takes the same structure, which r²SCAN+rVV10 in our DFT code relaxed, mostly from a learned potential's proposal. Each element's binding energies are tied to one measured line, so the functionals' agreement on their size shows little, and it's their changes between members that test them. The runs have a frozen core, and on our test molecules r²SCAN's 2p shifts of Al, Si, P and S were on average 6 to 7% larger than all-electron PySCF's, by up to 0.6 eV, and some metals' were off by as large a share or more. A small shift whose initial- and final-state parts nearly cancel can be off by a larger one. A member with unlike atoms of an element gives the sort that its note names. Unless the quantity names an element, that atom can be of another element from one member to the next, as the one that binds comes first. Outside metals each face has its own zero, its vacuum level, so a change of binding energy between faces includes that of their potentials, and spectra wouldn't show it as it stands. Members can differ in their site and coverage, and their own records have the known errors."], "members": [{"member": "Mo(110), with half a layer of O in threefold hollows (2×1)", "note": "3d5/2 of Mo in MoOCl4, bonded to O and 4 Cl, and to O of the surface; counted from free MoOCl4's Mo bonded to O and 4 Cl; its own record has a doubt; its sort is unchecked against measurements", "r²SCAN": -6.22, "RPBE": -5.86, "PBEsol": -5.56}, {"member": "Ru(0001), with a quarter layer of O in hcp hollows (2×2)", "note": "3d5/2 of Mo in MoOCl4, bonded to O and 4 Cl, and to O of the surface; counted from free MoOCl4's Mo bonded to O and 4 Cl; its sort is unchecked against measurements", "r²SCAN": -5.18, "RPBE": -5.02, "PBEsol": -4.74}, {"member": "Ir(111), with a quarter layer of O in fcc hollows (2×2)", "note": "3d5/2 of Mo in MoOCl4, bonded to O and 4 Cl, and to O of the surface; counted from free MoOCl4's Mo bonded to O and 4 Cl; its own record has a doubt; its sort is unchecked against measurements", "r²SCAN": -4.0, "RPBE": -3.96, "PBEsol": -3.74}], "agreement": {"margin": 0.1, "all methods": {"on_each_member's_sign": {"agree": 3, "disagree": 0}, "on_each_pair's_order": {"agree": 3, "disagree": 0}}, "RPBE against r²SCAN": {"on_each_member's_sign": {"agree": 3, "disagree": 0}, "on_each_pair's_order": {"agree": 3, "disagree": 0}, "mean_difference": 0.187, "mean_absolute_difference_as_percent_of_the_mean_size": 3.6, "mean_absolute_difference_in_changes_between_members_as_percent_of_their_mean_size": 14.4}, "PBEsol against r²SCAN": {"on_each_member's_sign": {"agree": 3, "disagree": 0}, "on_each_pair's_order": {"agree": 3, "disagree": 0}, "mean_difference": 0.453, "mean_absolute_difference_as_percent_of_the_mean_size": 8.8, "mean_absolute_difference_in_changes_between_members_as_percent_of_their_mean_size": 18.0}}}, {"quantity": "Cl 2p3/2 binding energy from the Fermi level, in eV", "methods_and_checks": ["Plane-wave PAW DFT in VASP 6.6.1, as the difference of total energies with and without a core hole, corrected on a surface for the hole's periodic images. Each functional takes the same structure, which r²SCAN+rVV10 in our DFT code relaxed, mostly from a learned potential's proposal. Each element's binding energies are tied to one measured line, so the functionals' agreement on their size shows little, and it's their changes between members that test them. The runs have a frozen core, and on our test molecules r²SCAN's 2p shifts of Al, Si, P and S were on average 6 to 7% larger than all-electron PySCF's, by up to 0.6 eV, and some metals' were off by as large a share or more. A small shift whose initial- and final-state parts nearly cancel can be off by a larger one. A member with unlike atoms of an element gives the sort that its note names. Unless the quantity names an element, that atom can be of another element from one member to the next, as the one that binds comes first. Outside metals each face has its own zero, its vacuum level, so a change of binding energy between faces includes that of their potentials, and spectra wouldn't show it as it stands. Members can differ in their site and coverage, and their own records have the known errors."], "members": [{"member": "Mo(110), with half a layer of O in threefold hollows (2×1)", "note": "2p3/2 of Cl in MoOCl4, bonded to Mo, and to 2 Mo of the surface; its own record has a doubt; its sort is unchecked against measurements", "r²SCAN": 198.75, "RPBE": 198.81, "PBEsol": 198.89}, {"member": "Ru(0001), with a quarter layer of O in hcp hollows (2×2)", "note": "2p3/2 of Cl in MoOCl4, bonded to Mo, and to 2 Ru of the surface; its sort is unchecked against measurements", "r²SCAN": 198.76, "RPBE": 198.84, "PBEsol": 198.92}, {"member": "Ir(111), with a quarter layer of O in fcc hollows (2×2)", "note": "2p3/2 of Cl in MoOCl4, bonded to Mo, and to Ir of the surface; the mean of 1 at 197.29 and 1 at 197.81 in r²SCAN; its own record has a doubt; its sort is unchecked against measurements", "r²SCAN": 197.55, "RPBE": 197.66, "PBEsol": 197.72}], "agreement": {"margin": 0.1, "all methods": {"on_each_member's_sign": {"agree": 3, "disagree": 0}, "on_each_pair's_order": {"agree": 2, "disagree": 0, "too_close_to_tell": 1}}, "RPBE against r²SCAN": {"on_each_member's_sign": {"agree": 3, "disagree": 0}, "on_each_pair's_order": {"agree": 2, "disagree": 0, "too_close_to_tell": 1}, "mean_difference": 0.0833, "mean_absolute_difference_as_percent_of_the_mean_size": 0.0, "mean_absolute_difference_in_changes_between_members_as_percent_of_their_mean_size": 4.1}, "PBEsol against r²SCAN": {"on_each_member's_sign": {"agree": 3, "disagree": 0}, "on_each_pair's_order": {"agree": 2, "disagree": 0, "too_close_to_tell": 1}, "mean_difference": 0.157, "mean_absolute_difference_as_percent_of_the_mean_size": 0.1, "mean_absolute_difference_in_changes_between_members_as_percent_of_their_mean_size": 2.5}}}, {"quantity": "shift from free MoOCl4's Cl bonded to Mo, in eV", "methods_and_checks": ["Plane-wave PAW DFT in VASP 6.6.1, as the difference of total energies with and without a core hole, corrected on a surface for the hole's periodic images. Each functional takes the same structure, which r²SCAN+rVV10 in our DFT code relaxed, mostly from a learned potential's proposal. Each element's binding energies are tied to one measured line, so the functionals' agreement on their size shows little, and it's their changes between members that test them. The runs have a frozen core, and on our test molecules r²SCAN's 2p shifts of Al, Si, P and S were on average 6 to 7% larger than all-electron PySCF's, by up to 0.6 eV, and some metals' were off by as large a share or more. A small shift whose initial- and final-state parts nearly cancel can be off by a larger one. A member with unlike atoms of an element gives the sort that its note names. Unless the quantity names an element, that atom can be of another element from one member to the next, as the one that binds comes first. Outside metals each face has its own zero, its vacuum level, so a change of binding energy between faces includes that of their potentials, and spectra wouldn't show it as it stands. Members can differ in their site and coverage, and their own records have the known errors."], "members": [{"member": "Mo(110), with half a layer of O in threefold hollows (2×1)", "note": "2p3/2 of Cl in MoOCl4, bonded to Mo, and to 2 Mo of the surface; counted from free MoOCl4's Cl bonded to Mo; its own record has a doubt; its sort is unchecked against measurements", "r²SCAN": -1.95, "RPBE": -1.98, "PBEsol": -1.77}, {"member": "Ru(0001), with a quarter layer of O in hcp hollows (2×2)", "note": "2p3/2 of Cl in MoOCl4, bonded to Mo, and to 2 Ru of the surface; counted from free MoOCl4's Cl bonded to Mo; its sort is unchecked against measurements", "r²SCAN": -1.82, "RPBE": -1.82, "PBEsol": -1.59}, {"member": "Ir(111), with a quarter layer of O in fcc hollows (2×2)", "note": "2p3/2 of Cl in MoOCl4, bonded to Mo, and to Ir of the surface; the mean of 1 at -2.79 and 1 at -2.27 in r²SCAN; counted from free MoOCl4's Cl bonded to Mo; its own record has a doubt; its sort is unchecked against measurements", "r²SCAN": -2.53, "RPBE": -2.56, "PBEsol": -2.36}], "agreement": {"margin": 0.1, "all methods": {"on_each_member's_sign": {"agree": 3, "disagree": 0}, "on_each_pair's_order": {"agree": 3, "disagree": 0}}, "RPBE against r²SCAN": {"on_each_member's_sign": {"agree": 3, "disagree": 0}, "on_each_pair's_order": {"agree": 3, "disagree": 0}, "mean_difference": -0.02, "mean_absolute_difference_as_percent_of_the_mean_size": 1.0, "mean_absolute_difference_in_changes_between_members_as_percent_of_their_mean_size": 4.2}, "PBEsol against r²SCAN": {"on_each_member's_sign": {"agree": 3, "disagree": 0}, "on_each_pair's_order": {"agree": 3, "disagree": 0}, "mean_difference": 0.193, "mean_absolute_difference_as_percent_of_the_mean_size": 9.2, "mean_absolute_difference_in_changes_between_members_as_percent_of_their_mean_size": 8.5}}}, {"quantity": "O 1s binding energy from the Fermi level, in eV", "methods_and_checks": ["Plane-wave PAW DFT in VASP 6.6.1, as the difference of total energies with and without a core hole, corrected on a surface for the hole's periodic images. Each functional takes the same structure, which r²SCAN+rVV10 in our DFT code relaxed, mostly from a learned potential's proposal. Each element's binding energies are tied to one measured line, so the functionals' agreement on their size shows little, and it's their changes between members that test them. The runs have a frozen core, and on our test molecules r²SCAN's 2p shifts of Al, Si, P and S were on average 6 to 7% larger than all-electron PySCF's, by up to 0.6 eV, and some metals' were off by as large a share or more. A small shift whose initial- and final-state parts nearly cancel can be off by a larger one. A member with unlike atoms of an element gives the sort that its note names. Unless the quantity names an element, that atom can be of another element from one member to the next, as the one that binds comes first. Outside metals each face has its own zero, its vacuum level, so a change of binding energy between faces includes that of their potentials, and spectra wouldn't show it as it stands. Members can differ in their site and coverage, and their own records have the known errors."], "members": [{"member": "Mo(110), with half a layer of O in threefold hollows (2×1)", "note": "1s of O in MoOCl4, bonded to Mo, and to 3 Mo of the surface; its own record has a doubt; its sort is unchecked against measurements", "r²SCAN": 530.66, "RPBE": 530.73, "PBEsol": 531.0}, {"member": "Ru(0001), with a quarter layer of O in hcp hollows (2×2)", "note": "1s of O in MoOCl4, bonded to Mo, and to Ru of the surface; its sort is unchecked against measurements", "r²SCAN": 530.34, "RPBE": 530.36, "PBEsol": 530.54}, {"member": "Ir(111), with a quarter layer of O in fcc hollows (2×2)", "note": "1s of O in MoOCl4, bonded to Mo; its own record has a doubt; its sort is unchecked against measurements", "r²SCAN": 529.85, "RPBE": 529.89, "PBEsol": 529.99}], "agreement": {"margin": 0.1, "all methods": {"on_each_member's_sign": {"agree": 3, "disagree": 0}, "on_each_pair's_order": {"agree": 3, "disagree": 0}}, "RPBE against r²SCAN": {"on_each_member's_sign": {"agree": 3, "disagree": 0}, "on_each_pair's_order": {"agree": 3, "disagree": 0}, "mean_difference": 0.0433, "mean_absolute_difference_as_percent_of_the_mean_size": 0.0, "mean_absolute_difference_in_changes_between_members_as_percent_of_their_mean_size": 6.2}, "PBEsol against r²SCAN": {"on_each_member's_sign": {"agree": 3, "disagree": 0}, "on_each_pair's_order": {"agree": 3, "disagree": 0}, "mean_difference": 0.227, "mean_absolute_difference_as_percent_of_the_mean_size": 0.0, "mean_absolute_difference_in_changes_between_members_as_percent_of_their_mean_size": 24.7}}}, {"quantity": "shift from free MoOCl4's O bonded to Mo, in eV", "methods_and_checks": ["Plane-wave PAW DFT in VASP 6.6.1, as the difference of total energies with and without a core hole, corrected on a surface for the hole's periodic images. Each functional takes the same structure, which r²SCAN+rVV10 in our DFT code relaxed, mostly from a learned potential's proposal. Each element's binding energies are tied to one measured line, so the functionals' agreement on their size shows little, and it's their changes between members that test them. The runs have a frozen core, and on our test molecules r²SCAN's 2p shifts of Al, Si, P and S were on average 6 to 7% larger than all-electron PySCF's, by up to 0.6 eV, and some metals' were off by as large a share or more. A small shift whose initial- and final-state parts nearly cancel can be off by a larger one. A member with unlike atoms of an element gives the sort that its note names. Unless the quantity names an element, that atom can be of another element from one member to the next, as the one that binds comes first. Outside metals each face has its own zero, its vacuum level, so a change of binding energy between faces includes that of their potentials, and spectra wouldn't show it as it stands. Members can differ in their site and coverage, and their own records have the known errors."], "members": [{"member": "Mo(110), with half a layer of O in threefold hollows (2×1)", "note": "1s of O in MoOCl4, bonded to Mo, and to 3 Mo of the surface; counted from free MoOCl4's O bonded to Mo; its own record has a doubt; its sort is unchecked against measurements", "r²SCAN": -3.36, "RPBE": -3.29, "PBEsol": -2.96}, {"member": "Ru(0001), with a quarter layer of O in hcp hollows (2×2)", "note": "1s of O in MoOCl4, bonded to Mo, and to Ru of the surface; counted from free MoOCl4's O bonded to Mo; its sort is unchecked against measurements", "r²SCAN": -3.57, "RPBE": -3.54, "PBEsol": -3.27}, {"member": "Ir(111), with a quarter layer of O in fcc hollows (2×2)", "note": "1s of O in MoOCl4, bonded to Mo; counted from free MoOCl4's O bonded to Mo; its own record has a doubt; its sort is unchecked against measurements", "r²SCAN": -3.55, "RPBE": -3.57, "PBEsol": -3.39}], "agreement": {"margin": 0.1, "all methods": {"on_each_member's_sign": {"agree": 3, "disagree": 0}, "on_each_pair's_order": {"agree": 2, "disagree": 0, "too_close_to_tell": 1}}, "RPBE against r²SCAN": {"on_each_member's_sign": {"agree": 3, "disagree": 0}, "on_each_pair's_order": {"agree": 2, "disagree": 0, "too_close_to_tell": 1}, "mean_difference": 0.0267, "mean_absolute_difference_as_percent_of_the_mean_size": 1.1, "mean_absolute_difference_in_changes_between_members_as_percent_of_their_mean_size": 42.9}, "PBEsol against r²SCAN": {"on_each_member's_sign": {"agree": 3, "disagree": 0}, "on_each_pair's_order": {"agree": 2, "disagree": 0, "too_close_to_tell": 1}, "mean_difference": 0.287, "mean_absolute_difference_as_percent_of_the_mean_size": 8.2, "mean_absolute_difference_in_changes_between_members_as_percent_of_their_mean_size": 114.3}}}, {"quantity": "shift from the substrate's own line, of a surface atom that the species has changed, in eV", "methods_and_checks": ["Plane-wave PAW DFT in VASP 6.6.1, as the difference of total energies with and without a core hole, corrected on a surface for the hole's periodic images. Each functional takes the same structure, which r²SCAN+rVV10 in our DFT code relaxed, mostly from a learned potential's proposal. Each element's binding energies are tied to one measured line, so the functionals' agreement on their size shows little, and it's their changes between members that test them. The runs have a frozen core, and on our test molecules r²SCAN's 2p shifts of Al, Si, P and S were on average 6 to 7% larger than all-electron PySCF's, by up to 0.6 eV, and some metals' were off by as large a share or more. A small shift whose initial- and final-state parts nearly cancel can be off by a larger one. A member with unlike atoms of an element gives the sort that its note names. Unless the quantity names an element, that atom can be of another element from one member to the next, as the one that binds comes first. Outside metals each face has its own zero, its vacuum level, so a change of binding energy between faces includes that of their potentials, and spectra wouldn't show it as it stands. Members can differ in their site and coverage, and their own records have the known errors."], "members": [{"member": "Mo(110), with half a layer of O in threefold hollows (2×1)", "note": "3d5/2 of surface Mo bonded to O and 10 Mo, and to O of the species; its own record has a doubt; its sort is unchecked against measurements", "r²SCAN": 0.28, "RPBE": 0.25, "PBEsol": 0.24}, {"member": "Ru(0001), with a quarter layer of O in hcp hollows (2×2)", "note": "3d5/2 of surface Ru bonded to 9 Ru, and to O of the species; its sort is unchecked against measurements", "r²SCAN": -0.33, "RPBE": -0.3, "PBEsol": -0.27}, {"member": "Ir(111), with a quarter layer of O in fcc hollows (2×2)", "note": "4f7/2 of surface Ir bonded to 9 Ir, and to Cl of the species; its own record has a doubt; its sort is unchecked against measurements", "r²SCAN": -0.28, "RPBE": -0.26, "PBEsol": -0.25}], "agreement": {"margin": 0.1, "all methods": {"on_each_member's_sign": {"agree": 3, "disagree": 0}, "on_each_pair's_order": {"agree": 2, "disagree": 0, "too_close_to_tell": 1}}, "RPBE against r²SCAN": {"on_each_member's_sign": {"agree": 3, "disagree": 0}, "on_each_pair's_order": {"agree": 2, "disagree": 0, "too_close_to_tell": 1}, "mean_difference": 0.00667, "mean_absolute_difference_as_percent_of_the_mean_size": 9.0, "mean_absolute_difference_in_changes_between_members_as_percent_of_their_mean_size": 9.8}, "PBEsol against r²SCAN": {"on_each_member's_sign": {"agree": 3, "disagree": 0}, "on_each_pair's_order": {"agree": 2, "disagree": 0, "too_close_to_tell": 1}, "mean_difference": 0.0167, "mean_absolute_difference_as_percent_of_the_mean_size": 14.6, "mean_absolute_difference_in_changes_between_members_as_percent_of_their_mean_size": 16.4}}}]}